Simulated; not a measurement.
{"formula": "BaEuZn2O2Se2", "space_group": "P3m1", "property": "orbital make-up of the electronic states", "method": {"name": "r²SCAN, with Löwdin's projections of the states", "program": "our DFT code", "known_error": "In our tests on 61 crystals, our DFT code and VASP agreed within 0.05 eV on a centre and 1 point on a share nine times in ten, but another choice of orbitals often changes a share by 10 to 60% of itself, and typically moves a centre by 0.1 eV, or by 0.3 for an early metal's d and 0.7 for a metal's p."}, "notes": ["Our DFT code projects the states on free atoms' orbitals, made orthogonal by Löwdin's method, and our own script averages over energy, so counts and shares are approximate.", "A shell's centre is the mean energy of the middle 80% of its filled states, over all its element's atoms, and its marks are the means around their 10% and 90% points. Its count includes its share of the bonds, so a formally empty shell has one too.", "What a shell has below the lowest energy that is counted, as in the 2s bands of N, O and F, is left out, so its count can be short.", "In our tests against measurement (in arXiv:1505.05245 and arXiv:2007.11150), r²SCAN put the d states of Zn and Cd 1.6 to 3.2 eV too high.", "Energies are from the Fermi level, and states are counted down to −12 eV, or −17 for Ba 5p and Zn 3d. A shell may have gaps between its marks, so its centre is a mean and needn't be a level. Weight in a distant band can pull a mark far out, and the centre too.", "Densities of states are of both spins, and are converged to about 5%, except beside narrow peaks and in dips. Those at the Fermi level are averaged over about 0.1 eV, so beside a steep edge they take in its tail.", "The rest of the states lies in shells that aren't named, such as most elements' outer s, or in no orbital, as between the atoms. Most metals' empty p shells aren't projected on, so their neighbours' counts and shares take in part of that weight.", "The empty d shell of Ba is projected on for the shares, and not for the counts.", "The d shells of Ba and Eu are wide enough to take in part of the neighbours' states, so their weight in the filled states and at the Fermi level can be too high.", "These states are calculated without spin–orbit coupling, which would split Ba 5p, Eu 4f and Se 4p.", "The remaining notes are on the crystal's structure and ground state.", "r²SCAN can make the volume of a compound of divalent Eu 5% too small.", "r²SCAN can choose the wrong magnetic order in a metal."], "caution": "The crystal's structure or ground state is in some doubt; see the notes after the results.", "values": {"filled_shells": {"Ba 5p": {"electrons_per_atom": 5.8, "centre_eV": -14.05, "lower_mark_eV": -14.5, "upper_mark_eV": -13.0}, "Eu 5d": {"electrons_per_atom": 1.0, "centre_eV": -5.1, "lower_mark_eV": -7.3, "upper_mark_eV": -3.1}, "Eu 4f": {"electrons_per_atom": 6.9, "centre_eV": -0.23, "lower_mark_eV": -0.3, "upper_mark_eV": -0.1}, "Zn 3d": {"electrons_per_atom": 9.9, "centre_eV": -8.74, "lower_mark_eV": -9.0, "upper_mark_eV": -7.9}, "O 2p": {"electrons_per_atom": 5.1, "centre_eV": -4.67, "lower_mark_eV": -6.7, "upper_mark_eV": -3.7}, "Se 4p": {"electrons_per_atom": 5.1, "centre_eV": -4.88, "lower_mark_eV": -7.4, "upper_mark_eV": -3.5}}, "states_at_the_fermi_level_per_eV_per_atom": null, "mean_states_per_eV_per_atom_in_ranges_from_the_fermi_level": {"−1.5 to 0 eV": 0.58, "−0.3 to 0 eV": 2.53, "0 to 0.3 eV": 0.054, "0 to 1.5 eV": 0.22}, "shares_at_the_fermi_level_percent": {"Eu 4f": 90, "Eu 5d": 2, "O 2p": 1, "Se 4p": 1, "the rest": 6}, "states_at_the_fermi_level_per_eV_per_atom_of_its_element": null}, "structure": {"cell": {"a": 4.08, "c": 11.952}, "sites": [["Ba", "1a", 0, 0, 0], ["Eu", "1b", "1/3", "2/3", 0.5009], ["Zn", "1c", "2/3", "1/3", 0.2915], ["Zn", "1c", "2/3", "1/3", 0.7696], ["O", "1c", "2/3", "1/3", 0.4504], ["O", "1c", "2/3", "1/3", 0.9282], ["Se", "1a", 0, 0, 0.6948], ["Se", "1b", "1/3", "2/3", 0.2184]], "relaxed_in": "r²SCAN", "starting_structure": "a calculated one from the Open Quantum Materials Database"}, "ground_state": {"method": "r²SCAN", "program": "our DFT code", "energy_above_hull_meV_per_atom": 39, "magnetic_order": "ferromagnetic", "kind_of_order_is_decided_in_this_method": false}, "notes_on_the_results": {"notes": ["No value is given for the states at the Fermi level, since the states vary too steeply with energy there for an average to describe them.", "Within 1.5 eV of the Fermi level the density of states, per eV and atom and averaged over about 0.1 eV, is highest (3.47) at −0.25 eV. It stays above half of that from −0.33 to −0.12 eV. Unaveraged, it is under 0.002, as in a gap or a very light band, from about −3.06 to −0.46 eV.", "The remaining notes are on the crystal's structure and ground state.", "The magnetic order is undecided, since the lowest states are too close to rank with confidence.", "r²SCAN puts europium's filled 4f states too high, which often closes a gap, and then makes its magnetic order unreliable. In that functional the crystal's electrons nearly fill whole bands, so the real one may well be a semiconductor."]}, "run_times": {"this_property": ["Our DFT code, r²SCAN single point with density of states, 2 runs (8 atoms, 300 k-points, 2,166-point k-mesh for the density of states, spin-polarised): 49 s to 3.0 min each on 16 vCPUs.", "Of these, the runs added for the analysis of the shells (methods run: r²SCAN) used 13 vCPU-minutes.", "Of these, the runs added for the analysis of the Fermi level (methods run: r²SCAN) used 49 vCPU-minutes.", "A calculation may also rest on runs that weren't added for it."]}}